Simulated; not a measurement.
{"formula": "SrPd3P", "space_group": "P4mm", "property": "electric field gradients and quadrupole couplings", "method": {"name": "r²SCAN", "program": "dft", "known_error": "In our tests on 74 crystals, 83 quadrupole couplings of various elements lay typically 10% from the measured ones, and within 25% four times in five, though small ones can be far off."}, "notes": ["The gradients are for atoms at rest. Vzz is the tensor's principal value of largest size. A coupling is the size of eQVzz/h, for the isotope's tabulated quadrupole moment Q (Stone, IAEA, INDC(NDS)-0833, 2021). A site's number counts its element's sites in the structure's order."], "caution": "Some of these results are doubtful; see the notes after them.", "values": {"sites": {"Sr": {"Vzz_1e21_V_per_m2": -0.76, "asymmetry": 0.0, "Vzz_axis": "along c", "isotope": "87Sr", "quadrupole_coupling_size_MHz": 5.59, "highest_NQR_line_MHz": 0.931}, "Pd1": {"Vzz_1e21_V_per_m2": null}, "Pd2": {"Vzz_1e21_V_per_m2": null}, "P": {"Vzz_1e21_V_per_m2": -1.39, "asymmetry": 0.0}}}, "structure": {"cell": {"a": 4.398, "c": 4.883}, "sites": [["Sr", "1a", 0, 0, 0], ["Pd", "1b", 0.5, 0.5, 0.147], ["Pd", "2c", 0.5, 0, 0.5025], ["P", "1b", 0.5, 0.5, 0.6774]], "relaxed_in": "r²SCAN", "starting_structure": "a calculated one from the Alexandria database"}, "ground_state": {"method": "r²SCAN", "program": "dft", "energy_above_hull_meV_per_atom": 15, "magnetic_order": "none"}, "notes_on_the_results": {"notes": ["In 10²¹ V/m², Vzz comes out as −8.54 (asymmetry 0.00) at Pd1 and −6.74 (asymmetry 0.92) at Pd2. That isn't given as a value, since it's what is left of large parts that cancel, on which our codes have disagreed.", "At P, a coarser mesh of k-points may change the gradient by up to a quarter, or by 0.04 × 10²¹ V/m² where it is small.", "Where the asymmetry is near 1, Vzz's sign and axis say little.", "The remaining notes are on the crystal's structure and ground state.", "The crystal lies 15 meV per atom above another structure of this formula, one from OQMD in space group I4_1md."]}, "run_times": {"this_property": ["r²SCAN single point with electric field gradients, 2 runs (5 atoms): 34 s (1,800 k-points) and 65 s (4,056 k-points) on 4 vCPUs (Intel Xeon)."]}}